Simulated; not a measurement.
{"formula": "Mg4HgS5", "space_group": "R3m", "property": "point defect", "of": {"defect": "F on S's site", "site": ["S", "3a", 0, 0, 0.9505]}, "method": {"name": "r²SCAN supercell at one k-point, searched from several starting structures in PBEsol, corrected for its size, and set against HSE06's band edges", "program": "VASP 6.6.1, with our DFT code for the band edges and the permittivity, and pydefect 0.10.1 for the correction"}, "notes": ["F₂ is taken as no richer than at 1000 K and 1 bar, and all else is at 0 K.", "Only the nearest neighbours are listed, so longer bonds may be left out.", "The remaining notes are on the crystal's structure and ground state.", "The gap in r²SCAN is typically 20 to 30% too narrow, by our tests."], "caution": "Some of these results are doubtful; see the notes after them.", "structure": {"cell": {"a": 4.044, "c": 49.432}, "sites": [["Mg", "3a", 0, 0, 0], ["Mg", "3a", 0, 0, 0.1969], ["Mg", "3a", 0, 0, 0.3988], ["Mg", "3a", 0, 0, 0.7978], ["Hg", "3a", 0, 0, 0.597], ["S", "3a", 0, 0, 0.1472], ["S", "3a", 0, 0, 0.3492], ["S", "3a", 0, 0, 0.5454], ["S", "3a", 0, 0, 0.7482], ["S", "3a", 0, 0, 0.9505]], "relaxed_in": "r²SCAN", "starting_structure": "a calculated one from the Alexandria database"}, "values": {"host_band_gap_eV": 2.28, "stable_charges": [1, -1], "further_charges_may_be_stable": true, "transition_levels": [{"charges": "+1/-1", "above_valence_band_eV": 1.24, "below_conduction_band_eV": 1.04}], "formation_energy_with_fermi_level_at_valence_band_top_eV": {"+1": 0.32, "-1": 2.8}, "formation_energy_with_fermi_level_in_mid_gap_eV": 1.46, "growth_for_these_energies": {"favours_the_defect": "most", "chemical_potentials_from_elements_at_0_K_eV": {"F": -4.32, "S": -0.48}, "in_equilibrium_with": ["the phases into which the crystal would decompose, in its place", "elemental Hg", "solid HgS from the Materials Project", "solid MgS from the Materials Project", "solid MgF₂ from the Materials Project"]}}, "ground_state": {"method": "r²SCAN", "program": "our DFT code", "energy_above_hull_meV_per_atom": 38, "magnetic_order": "none"}, "notes_on_the_results": {"notes": ["Charges from +1 to −1 were calculated, in a supercell of 70 atoms whose images lie 10.7 Å apart. There, at one mean-value k-point, away from Γ, VASP relaxed 14 defect structures with PBEsol, and then, with r²SCAN, the best at each charge that the defect held. A relaxation stops, often at its first step in the second functional, once it is predicted to gain under 4 meV more in the first or 8 meV in the second, and that gain is counted. One that runs out of steps may have up to 50 meV left. The size correction (after Kumagai and Oba) uses a static permittivity of 7.3 to 8.7 by axis. Of three sites it is on the one that is lowest at a charge of +1, by 0.57 and 0.61 eV in PBEsol. Its other charges were started only there, and on another site its levels may differ. Of the five sites that S has, only three were calculated.", "Aligned by the mean electrostatic potential, HSE06's valence-band top lies 0.40 eV below r²SCAN's, and its conduction-band bottom 0.17 eV above r²SCAN's, whose gap is 1.72 eV with the supercell's settings. These values leave out spin–orbit coupling, which narrows the ground state's gap by 0.03 eV. Unless it is said below, a deep level stays put while those edges move, so its depth changes by that edge's shift.", "The level (+1/−1) is where those two charges cross, but the charge 0 may be stable between them, since the search for a trapped electron found only one that has at most a quarter of its orbital on any one atom, and whose depth this method can't give. Such a carrier can still be a small polaron that one atom shares with its neighbours. By r²SCAN or r²SCAN+rVV10, with the self-interaction taken out, most that we examined had over two thirds of their orbital on seven atoms. The charge of −1 may not be stable at all, since the state at a charge of 0 may lie lower.", "At a charge of +1, it has 1 Mg at 1.88 Å, where S had 1 Mg at 2.45 Å and 3 Hg at 2.54 Å (of which 3 Hg are now 2.92 Å away), and lies 0.3 Å off the site. At a charge of −1, it has 1 Mg at 1.85 Å and 1 Hg at 2.52 Å, where S had 1 Mg at 2.45 Å and 3 Hg at 2.54 Å (of which 2 Hg are now 3.14 to 3.22 Å away), and lies 1.7 Å off the site, and 2 Hg atoms have moved 0.8 Å towards the defect's site.", "These energies put the crystal 38 meV per atom above its competing phases of other formulas, so it is taken as level with them, which narrows the chemical potentials' range or fixes them.", "These further numbers aren't settled. A state at a charge of 0 isn't counted, since a carrier might trap itself more deeply. If it is counted, then by r²SCAN's own states, at +1, 0 and −1, the metastable (+1/0) lies 0.72 eV below the conduction-band bottom. At a charge of 0 the search for a trapped electron found one that is bound by 1.03 eV, but only 20% of it lies on its leading atom. The distortion that traps the electron costs 1.24 eV, so that its light would peak at 0.02 eV."], "on_the_method": {"known_error": "Twenty donors' levels were 0.15 eV from measured ones on average, but the seven deeper than 0.1 eV were 0.4 off and the worst 1.4; formation energies were 0.5 eV off for Schottky and Frenkel pairs, nearly all in halides, and a like calculation of neutral oxygen vacancies was 0.8 eV off."}}, "run_times": {"this_property": ["Our DFT code, r²SCAN single point (10 atoms, 49 k-points): 8 s on 4 vCPUs (AMD EPYC).", "Our DFT code, HSE06 single point (10 atoms, 49 k-points): 19 s on 16 vCPUs (Intel Xeon).", "Our DFT code, r²SCAN single point with band energies (10 atoms, 100 k-points, bands at 4 k-points): 6 s on 4 vCPUs (AMD EPYC).", "Our DFT code, r²SCAN DFPT Γ-point phonons, permittivity and Born charges with their ground state (10 atoms, 100 k-points, further k-points of its own for the field's response): 55 s on 16 vCPUs (AMD EPYC).", "pydefect, finite-size charge corrections, 17 runs: 2 to 5 s each on 4 vCPUs (AMD EPYC), summing to 45 s.", "Its runs, timed or not, include those on the perfect crystal, and any on an element, but not those behind its hull of competing phases."]}}